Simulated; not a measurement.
{"material": "amorphous SiO₂/largely crystalline HfO₂ with an oxide layer of 50% Li and 50% Nb", "family": "dipole layers between amorphous silica and largely crystalline hafnia", "design": {"dopant": "Li", "codopant": "Nb", "share": 50}, "added_cations_1e14_per_cm2": {"Li": 3.63, "Nb": 3.63}, "method": "Learned potentials made this structure. NEP89 quenched the two films, and PET-MAD relaxed them, and then, with every mass set to 25 u, melted the middle of the stack at 5000 K, held it at 3200 K for 4.5 ps, cooled it to 1400 K in 9 ps and then to 100 K, and relaxed it. r²SCAN at 500 eV (PAW, Γ point, dipole correction) then relaxed it for up to 12 steps, towards 0.12 eV/Å. Atoms tagged 0 stayed where the potentials put them, and those tagged 2 moved as one body. The undoped stacks' and crystalline oxides' values were calculated beforehand in the DFT code, with the same PAW files. A threshold shift is the vacuum step of a blank, which is the same stack with a layer of HfO₂, less this stack's.", "check_against_measurements": "This method missed its check: for six elements, differences between mean shifts were 0.32 V off, where 0.25 was allowed and predicting no change gives 0.44. That supports a large change's direction, and not its size. The other quantities are unchecked. No measured shift was compared for Li. No measured shift was compared for Nb.", "limits": "There is no silicon channel, gate metal or fixed charge, and the layer was put at the interface by hand. The potentials have no explicit long-range electrostatics. PET-MAD's energies favour large dipoles more than r²SCAN's do, so it probably exaggerates differences between layers. The slab's free faces can set its gap. The melt's height is fixed by an assumed volume for each oxide, which the added thickness mostly repeats.", "note": "This is one small glass. Its step scatters from glass to glass by 0.6 to 1.2 V, depending on the layer, so only the mean of many is a prediction. A state's shares are as the DFT code divides it among the atoms, and another division would give other shares.", "zero_of_the_shifts": "The blank only adds HfO₂ to HfO₂, which should shift nothing, yet its vacuum step lies 0.26 ± 0.05 V from that of the stack with no layer, for an unknown cause. So the zero of these shifts is unsure by about that much, and those from the blank were mostly more negative than the measured ones.", "threshold_shift_of_all_cells_V": {"mean": -0.575, "standard_error": 0.079, "cells": 125, "mean_from_the_stack_with_no_layer": -0.315}, "r2SCAN": {"vacuum_step_hafnia_less_silica_eV": -1.246, "slab_gap_eV": 3.332, "highest_filled_state_shares": {"O": 0.94, "Si": 0.01, "Hf": 0.04, "Nb": 0.01, "Li": 0.01}, "lowest_empty_state_shares": {"O": 0.33, "Si": 0.0, "Hf": 0.07, "Nb": 0.6, "Li": 0.0}, "threshold_shift_V": 0.33, "largest_force_left_eV_per_angstrom": 0.102, "dopants": {"Li": {"effective_coordination_number": 2.45, "oxygen_bond_angstrom": 1.988, "share_of_its_oxygens_on_Si": 0.6, "share_of_its_oxygens_on_Hf": 0.5}, "Nb": {"effective_coordination_number": 5.08, "oxygen_bond_angstrom": 1.949, "share_of_its_oxygens_on_Si": 0.45, "share_of_its_oxygens_on_Hf": 0.55}}, "Si_O_Si_bridges": 42, "oxygens_on_one_Si": 12, "O_O_bonds": 0}, "structure_from_the_learned_potentials": {"cell_angstrom": [10.5, 10.5, 29.0], "elements": "O O O O O O O O O O Si O O Si O Si O Si Si Si O O Si O Si Si O O O O O O O O O Si Si Si Si O O O O Si Si Si Si O O O O O O Si O Si Si Si O Si Si O O O Si O O O O O O O O O Hf O O Hf O O O O Hf Hf O Hf Hf O O O O O O O Hf Hf Hf O O O Hf O O O O Hf O O O O O Hf Hf O O O O Hf O O O Hf Hf O O Hf Hf O O O Hf O Hf O O Hf Hf O Hf O Hf O O O Nb O O Nb Nb Li O Li O O O O O O Nb O O Li Li O", "tags": "11111101011001100110110011000111111010000000110010101101010001010100000021221212222211112112111112211221111222121222221121212211222221111121221111111111111111111111", "positions_angstrom": [[0.51, 2.968, 11.59], [2.843, 5.931, 16.078], [9.299, 9.823, 10.879], [1.258, 0.306, 14.205], [9.904, 5.22, 11.154], [0.032, 5.018, 13.575], [4.453, 9.65, 6.952], [2.138, 10.346, 16.316], [8.537, 1.467, 6.503], [8.426, 7.259, 10.624], [3.557, 5.425, 12.087], [7.376, 3.233, 5.19], [0.946, 4.693, 7.192], [3.538, 2.689, 12.6], [5.851, 0.117, 10.804], [6.876, 3.673, 9.114], [5.668, 2.308, 6.715], [5.989, 9.278, 11.723], [1.471, 2.159, 10.543], [7.638, 4.477, 6.231], [7.515, 4.743, 10.152], [6.966, 2.127, 9.612], [7.037, 1.801, 5.976], [3.736, 7.984, 9.011], [0.599, 10.259, 15.656], [10.308, 10.268, 9.731], [4.227, 7.091, 6.604], [0.634, 2.072, 6.784], [2.06, 8.692, 7.085], [4.485, 0.123, 15.221], [2.948, 2.134, 11.202], [4.14, 6.075, 10.746], [4.919, 9.301, 12.936], [4.372, 4.035, 12.282], [10.285, 8.871, 15.42], [10.15, 5.696, 7.216], [8.834, 8.463, 11.66], [1.544, 3.213, 7.521], [5.978, 0.838, 9.362], [6.539, 0.26, 5.598], [0.088, 8.867, 8.918], [5.784, 6.479, 8.581], [7.687, 3.846, 7.729], [4.573, 2.698, 7.841], [3.0, 6.852, 14.76], [4.866, 7.115, 9.772], [0.469, 8.68, 7.336], [9.09, 5.178, 6.091], [5.73, 8.055, 10.717], [5.279, 3.87, 8.756], [4.507, 1.71, 13.424], [10.352, 9.984, 6.56], [1.055, 0.58, 10.408], [4.87, 9.205, 14.572], [9.738, 0.863, 8.69], [0.5, 4.529, 12.077], [5.798, 6.813, 6.974], [8.805, 5.764, 10.148], [4.536, 1.378, 8.797], [9.944, 0.983, 7.09], [3.575, 8.362, 7.422], [6.211, 8.624, 15.146], [6.461, 5.6, 6.144], [10.208, 0.936, 16.41], [6.073, 9.755, 6.815], [7.459, 9.015, 12.346], [9.519, 5.755, 8.709], [6.605, 8.215, 6.663], [3.15, 3.108, 7.181], [6.627, 10.364, 8.231], [1.504, 2.949, 9.109], [10.481, 7.232, 6.819], [4.653, 1.179, 21.992], [10.056, 6.166, 16.103], [1.151, 7.9, 23.382], [1.148, 9.154, 21.799], [9.952, 5.133, 20.069], [6.4, 5.316, 22.282], [0.972, 10.194, 18.387], [1.153, 6.429, 21.994], [6.399, 3.941, 23.752], [8.147, 9.156, 21.799], [9.9, 5.317, 22.282], [4.653, 2.648, 23.383], [4.531, 7.488, 18.04], [1.034, 3.818, 19.713], [8.161, 1.68, 16.148], [8.609, 8.162, 17.668], [8.15, 6.432, 21.992], [6.307, 10.256, 20.157], [9.82, 10.316, 20.206], [1.154, 3.903, 21.802], [8.018, 0.268, 18.374], [6.571, 2.573, 19.65], [2.892, 6.278, 18.217], [1.173, 8.762, 19.73], [2.753, 0.732, 18.102], [2.902, 1.501, 23.809], [2.9, 3.942, 23.76], [3.7, 8.241, 15.088], [8.254, 3.816, 19.584], [9.896, 1.502, 23.809], [2.903, 6.752, 23.81], [6.418, 5.057, 20.119], [2.988, 2.226, 16.397], [6.276, 6.32, 18.176], [8.419, 7.249, 14.342], [6.4, 9.192, 23.757], [8.151, 1.184, 21.983], [4.651, 6.431, 21.99], [2.915, 10.218, 20.051], [9.898, 0.066, 22.283], [4.803, 3.803, 19.708], [6.399, 6.75, 23.809], [9.901, 6.752, 23.808], [4.657, 9.155, 21.797], [4.648, 3.904, 21.801], [2.9, 0.066, 22.282], [6.529, 7.818, 19.568], [9.861, 2.589, 20.087], [1.15, 1.179, 21.999], [4.604, 8.794, 19.657], [4.652, 7.9, 23.381], [4.646, 10.186, 18.126], [2.901, 9.193, 23.751], [8.151, 2.65, 23.378], [10.004, 1.155, 18.637], [1.422, 2.169, 18.664], [8.151, 3.908, 21.796], [6.405, 1.499, 23.806], [8.15, 7.901, 23.383], [9.899, 3.944, 23.753], [6.403, 0.064, 22.281], [2.919, 4.789, 20.031], [8.006, 10.26, 15.52], [9.982, 6.424, 18.2], [8.19, 9.058, 19.582], [4.708, 4.943, 18.084], [1.151, 2.652, 23.386], [9.843, 7.774, 19.801], [2.902, 5.314, 22.286], [9.896, 9.193, 23.754], [2.911, 7.603, 19.941], [1.13, 4.962, 18.067], [10.266, 6.766, 14.366], [7.704, 3.065, 14.927], [4.242, 2.035, 18.94], [7.963, 8.398, 15.789], [2.978, 1.228, 14.865], [7.86, 4.97, 15.722], [6.28, 1.646, 16.906], [0.984, 9.13, 13.167], [3.782, 6.201, 13.48], [1.254, 7.506, 18.06], [1.988, 5.126, 11.825], [8.794, 2.72, 17.83], [10.059, 8.015, 12.608], [8.186, 5.327, 18.234], [6.02, 1.023, 18.589], [6.946, 6.63, 16.404], [2.387, 2.818, 13.765], [2.166, 4.08, 16.194], [6.198, 2.615, 13.906], [1.58, 7.339, 14.107]]}, "structure_after_r2SCAN": {"cell_angstrom": [10.5, 10.5, 29.0], "elements": "O O O O O O O O O O Si O O Si O Si O Si Si Si O O Si O Si Si O O O O O O O O O Si Si Si Si O O O O Si Si Si Si O O O O O O Si O Si Si Si O Si Si O O O Si O O O O O O O O O Hf O O Hf O O O O Hf Hf O Hf Hf O O O O O O O Hf Hf Hf O O O Hf O O O O Hf O O O O O Hf Hf O O O O Hf O O O Hf Hf O O Hf Hf O O O Hf O Hf O O Hf Hf O Hf O Hf O O O Nb O O Nb Nb Li O Li O O O O O O Nb O O Li Li O", "tags": "11111101011001100110110011000111111010000000110010101101010001010100000021221212222211112112111112211221111222121222221121212211222221111121221111111111111111111111", "positions_angstrom": [[0.509, 2.89, 11.566], [2.86, 5.712, 15.919], [9.289, 9.811, 10.867], [1.331, 0.08, 14.066], [9.962, 5.186, 11.116], [0.071, 4.897, 13.53], [4.453, 9.65, 6.952], [2.219, 10.124, 16.178], [8.537, 1.467, 6.503], [8.44, 7.23, 10.631], [3.621, 5.297, 12.015], [7.376, 3.233, 5.19], [0.946, 4.693, 7.192], [3.571, 2.572, 12.55], [5.866, 0.082, 10.8], [6.876, 3.673, 9.114], [5.668, 2.308, 6.715], [6.02, 9.235, 11.715], [1.478, 2.108, 10.512], [7.638, 4.477, 6.231], [7.533, 4.726, 10.158], [6.964, 2.125, 9.612], [7.037, 1.801, 5.976], [3.736, 7.984, 9.011], [0.694, 10.004, 15.516], [10.298, 10.258, 9.724], [4.227, 7.091, 6.604], [0.634, 2.072, 6.784], [2.06, 8.692, 7.085], [4.545, -0.0, 15.184], [2.953, 2.05, 11.157], [4.15, 5.999, 10.681], [4.991, 9.181, 12.963], [4.424, 3.899, 12.197], [10.438, 8.582, 15.346], [10.15, 5.696, 7.216], [8.863, 8.439, 11.651], [1.544, 3.213, 7.521], [5.978, 0.838, 9.362], [6.539, 0.26, 5.598], [0.088, 8.867, 8.918], [5.784, 6.479, 8.581], [7.687, 3.846, 7.729], [4.573, 2.698, 7.841], [3.053, 6.68, 14.641], [4.861, 7.097, 9.764], [0.469, 8.68, 7.336], [9.09, 5.178, 6.091], [5.732, 8.017, 10.716], [5.279, 3.87, 8.756], [4.518, 1.538, 13.327], [10.352, 9.984, 6.56], [1.073, 0.533, 10.37], [4.888, 9.054, 14.591], [9.738, 0.863, 8.69], [0.536, 4.452, 12.035], [5.798, 6.813, 6.974], [8.828, 5.741, 10.153], [4.536, 1.378, 8.797], [9.944, 0.983, 7.09], [3.575, 8.362, 7.422], [6.149, 8.433, 15.321], [6.461, 5.6, 6.144], [10.281, 0.654, 16.272], [6.073, 9.755, 6.815], [7.488, 8.983, 12.343], [9.519, 5.755, 8.709], [6.605, 8.215, 6.663], [3.15, 3.108, 7.181], [6.627, 10.364, 8.231], [1.504, 2.949, 9.109], [10.481, 7.232, 6.819], [4.705, 0.776, 21.843], [10.087, 5.961, 15.977], [1.203, 7.497, 23.232], [1.2, 8.751, 21.649], [10.005, 4.762, 19.926], [6.451, 4.912, 22.132], [1.031, 9.837, 18.217], [1.205, 6.025, 21.845], [6.451, 3.538, 23.602], [8.199, 8.753, 21.65], [9.952, 4.914, 22.132], [4.704, 2.245, 23.234], [4.578, 7.131, 17.885], [1.085, 3.464, 19.557], [8.242, 1.372, 15.972], [8.605, 7.81, 17.531], [8.202, 6.028, 21.842], [6.363, 9.884, 20.012], [9.891, 9.934, 20.054], [1.206, 3.5, 21.652], [8.072, -0.109, 18.238], [6.623, 2.213, 19.492], [2.937, 5.935, 18.078], [1.209, 8.412, 19.572], [2.824, 0.403, 17.997], [2.954, 1.098, 23.66], [2.952, 3.539, 23.611], [3.686, 8.091, 15.02], [8.3, 3.456, 19.429], [9.948, 1.099, 23.66], [2.954, 6.349, 23.66], [6.463, 4.682, 19.968], [3.006, 2.023, 16.315], [6.322, 5.952, 17.99], [8.443, 7.064, 14.21], [6.452, 8.789, 23.608], [8.203, 0.781, 21.834], [4.702, 6.028, 21.841], [2.965, 9.85, 19.904], [9.95, -0.337, 22.133], [4.85, 3.446, 19.55], [6.451, 6.346, 23.659], [9.952, 6.349, 23.658], [4.708, 8.752, 21.647], [4.7, 3.5, 21.651], [2.952, -0.337, 22.132], [6.574, 7.45, 19.403], [9.905, 2.227, 19.939], [1.201, 0.776, 21.849], [4.664, 8.421, 19.499], [4.704, 7.497, 23.232], [4.715, 9.832, 17.982], [2.953, 8.79, 23.601], [8.202, 2.247, 23.228], [10.061, 0.799, 18.502], [1.478, 1.797, 18.566], [8.202, 3.505, 21.646], [6.457, 1.096, 23.657], [8.202, 7.497, 23.233], [9.951, 3.54, 23.604], [6.455, -0.34, 22.132], [2.965, 4.424, 19.885], [8.12, 9.943, 15.325], [10.022, 6.067, 18.069], [8.23, 8.689, 19.445], [4.751, 4.582, 17.924], [1.202, 2.249, 23.236], [9.877, 7.407, 19.653], [2.953, 4.911, 22.137], [9.947, 8.79, 23.605], [2.963, 7.243, 19.787], [1.168, 4.604, 17.898], [10.341, 6.674, 14.3], [7.766, 2.752, 14.756], [4.313, 1.669, 18.814], [7.948, 8.106, 15.694], [3.01, 1.058, 14.783], [7.828, 4.683, 15.341], [6.375, 1.286, 16.758], [1.17, 8.942, 12.968], [3.914, 6.061, 13.402], [1.292, 7.148, 17.938], [2.044, 5.005, 11.785], [8.837, 2.361, 17.69], [10.106, 7.975, 12.563], [8.236, 4.989, 18.105], [6.102, 0.658, 18.437], [6.955, 6.228, 16.2], [2.442, 2.709, 13.739], [2.15, 3.855, 15.906], [6.259, 2.277, 13.756], [1.669, 7.147, 13.904]]}, "run_times": ["melt and quench of 2 cells with the learned potential PET-MAD, 64 runs (164 atoms): 2,127 to 5,883 s each on 4 vCPUs (AMD EPYC, Intel Xeon).", "r²SCAN relaxation, 125 runs (164 atoms): 100 to 627 s each on 16 vCPUs (AMD EPYC, Intel Xeon).", "HSE06 single point, 4 runs (164 atoms): 667 to 823 s each on 16 vCPUs (AMD EPYC, Intel Xeon)."]}